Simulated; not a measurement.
{"formula": "TlBe2F5", "space_group": "C2/c", "property": "dielectric response", "method": {"name": "r²SCAN perturbation theory, at 0 K", "program": "dft", "known_error": "In our tests against measurements, in r²SCAN, electronic permittivities of main-group and closed-shell compounds were typically 4% too high (65 crystals)."}, "notes": ["The indices and the reflectance, at normal incidence, hold well below the gap and above the vibrations, and the polarisability is by Clausius and Mossotti's relation. A single permittivity is a mean over directions, and the single index and the reflectance follow from the mean electronic permittivity. The principal indices are listed lowest first, and the birefringence is their spread.", "Tensors have x along a and y in the plane of a and b, and a Born tensor is that of the atom at its site's listed position, with a row for each direction of the field. An element's sites are numbered in the structure's order.", "The listed frequencies are harmonic, at Γ and transverse, with each degenerate set given once, and a negative one is imaginary. Stability away from Γ wasn't calculated.", "The values leave out spin–orbit coupling.", "The remaining notes are on the crystal's structure and ground state.", "Without spin–orbit coupling, the gap in r²SCAN of a halide of Tl or Pb is typically about 10% too narrow.", "With spin–orbit coupling a gap in r²SCAN is usually too narrow, so it needn't be nearer the real one than the gap without."], "caution": "Some of these results are doubtful; see the notes after them.", "values": {"static_permittivity": null, "electronic_permittivity": 2.24, "ionic_permittivity": null, "refractive_index": 1.5, "principal_refractive_indices": [1.478, 1.508, 1.508], "birefringence": 0.03, "reflectance_below_the_gap": 0.04, "electronic_polarisability_Å3_per_formula_unit": 8.0, "static_permittivity_tensor": null, "electronic_permittivity_tensor": [[2.27, 0, 0.01], [0, 2.27, 0], [0.01, 0, 2.19]], "born_charges_e": [{"site": "Tl", "mean": 1.6, "tensor": [[1.84, -0.02, 0.04], [-0.02, 1.81, -0.02], [0.04, -0.02, 1.13]]}, {"site": "Be", "mean": 1.89, "tensor": [[1.82, -0.04, -0.01], [0.06, 1.83, 0.01], [0, 0.01, 2.04]]}, {"site": "F1", "mean": -1.01, "tensor": [[-1.37, 0, 0.35], [0, -0.75, 0], [0.32, 0, -0.91]]}, {"site": "F2", "mean": -1.17, "tensor": [[-1.16, -0.02, 0.01], [0, -1.15, -0.04], [0.01, -0.04, -1.21]]}, {"site": "F3", "mean": -1.01, "tensor": [[-0.9, 0.23, -0.2], [0.23, -1.2, 0.26], [-0.2, 0.25, -0.95]]}], "infrared_active_frequencies_cm-1": [-35, 13, 33, 40, 50, 52, 53, 62, 170, 178, 238, 283, 291, 377, 384, 427, 433, 649, 712, 722, 773, 774, 892, 951], "permittivity_that_each_adds": null, "other_optical_frequencies_cm-1": [-5, 38, 69, 90, 92, 196, 203, 241, 287, 295, 377, 390, 428, 434, 650, 712, 722, 773, 775, 952, 1017], "highest_polar_longitudinal_frequency_cm-1": 1015}, "structure": {"cell": {"a": 8.053, "b": 4.634, "c": 12.253, "beta": 91.19}, "sites": [["Tl", "4a", 0, 0, 0], ["Be", "8f", 0.1675, 0.4791, 0.2034], ["F", "4e", 0, 0.5907, 0.25], ["F", "8f", 0.1701, 0.4948, 0.5815], ["F", "8f", 0.1892, 0.1564, 0.2398]], "relaxed_in": "r²SCAN", "starting_structure": "a calculated one from the Materials Project"}, "ground_state": {"method": "r²SCAN", "program": "dft", "energy_above_hull_meV_per_atom": 3, "magnetic_order": "none"}, "notes_on_the_results": {"notes": ["The static permittivity is too unsure to count as a result. A vibration at Γ is imaginary, at 35i cm⁻¹, so in r²SCAN the crystal would distort, unless zero-point motion or heat holds it. The ions' response holds only at a minimum. Moving the atoms along the vibration at 35i cm⁻¹ would lower the space group to Cc. From the electrons and the real vibrations alone, the static permittivity would be 21.3 along b, and from 6.01 to 13.8 in the plane of a and c, with a mean of 13.7. That leaves out a polar vibration that came out imaginary or at zero, so a real crystal's value may be far higher for a field along that vibration's dipole.", "The lowest optical vibration's kinetic energy is 89% F, and the highest one's 78% Be and 22% F.", "By site, the lowest vibration's kinetic energy is 34% F1, 28% F3 and 27% F2.", "The structure's symmetry forbids piezoelectricity.", "The remaining notes are on the crystal's structure and ground state.", "The crystal's relaxation began in space group P2/c with 32 atoms in the primitive cell, and ended within 0.03 Å of the higher symmetry of space group C2/c."]}, "run_times": {"this_property": ["r²SCAN DFPT Γ-point phonons, permittivity and Born charges with their ground state (16 atoms, 50 k-points, further k-points of its own for the field's response): 52 s on 16 vCPUs (Intel Xeon)."]}}